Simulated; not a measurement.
{"formula": "PtAu7Zn4", "space_group": "P-1", "property": "Bader charges", "method": {"name": "r²SCAN, with Bader's analysis of the density", "program": "our DFT code", "known_error": "In our tests on over 100 crystals, our DFT code's and VASP's mean charges of an element differed by 0.01 e in the median, and by about 0.3 e at most, in perchlorates, where our DFT code's match a calculation with all the electrons."}, "notes": ["Sites are numbered by element in the order of the structure's list, and are given only where an element's atoms differ by 0.05 e or more.", "A Bader charge is not an oxidation state: in a salt it's usually smaller, and in an alloy it also counts how the atoms share the space.", "Our own script averages the atoms' charges, and gives any maximum of the density on a bond between two like atoms of a non-metal or metalloid to those atoms.", "Electrons between the atoms, as in an electride, count as an atom's unless the density has a maximum there.", "The values leave out spin–orbit coupling."], "structure": {"cell": {"a": 5.475, "b": 6.387, "c": 6.88, "alpha": 115.07, "beta": 95.96, "gamma": 104.07}, "sites": [["Pt", "1a", 0, 0, 0], ["Au", "1d", 0.5, 0, 0], ["Au", "2i", 0.121, 0.3042, 0.4606], ["Au", "2i", 0.267, 0.87, 0.3128], ["Au", "2i", 0.4202, 0.4532, 0.1948], ["Zn", "2i", 0.0961, 0.5892, 0.8534], ["Zn", "2i", 0.247, 0.1346, 0.7407]], "relaxed_in": "r²SCAN", "starting_structure": "a calculated one from the Alexandria database"}, "values": {"mean_charges_e": {"Pt": -0.48, "Au": -0.3, "Zn": 0.65}, "charges_of_unlike_sites_e": {"Zn1": 0.62, "Zn2": 0.67}, "mean_basin_volumes_Å3": {"Pt": 17.7, "Au": 20.3, "Zn": 11.4}}, "ground_state": {"method": "r²SCAN", "program": "our DFT code", "energy_above_hull_meV_per_atom": 59, "magnetic_order": "none"}, "run_times": {"this_property": ["Our DFT code, r²SCAN single point with Bader charges (12 atoms, 441 k-points): 43 s on 16 vCPUs (Intel Xeon)."]}}